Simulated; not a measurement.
{"formula": "MgSeO3", "space_group": "Pnma", "property": "Seebeck coefficient against doping and temperature", "of": {"carriers": "holes"}, "method": {"name": "Boltzmann equation at a constant relaxation time, on r²SCAN's bands with spin–orbit coupling", "program": "The DFT code and BoltzTraP2 26.3.1"}, "notes": ["BoltzTraP2 interpolated the bands from 166 k-points that symmetry leaves distinct, and misses further points near the edges by about 1 meV.", "Each mass is that of one parabolic band with as many holes and the same conductivity or Seebeck coefficient.", "The values without an axis are for grains of all orientations side by side.", "While one sign of carrier conducts, the coefficient depends on how the relaxation time changes with energy, and not on its length. The second set of values has scattering in proportion to the density of states, which in doped crystals missed measurements by more, nearly always falling short, and sometimes had the wrong sign.", "Doping only moves the Fermi level in the static crystal's bands, which is crude at 10²¹ per cm³. Phonon drag and polarons are left out, and whether the crystal can be so doped or so heated isn't calculated.", "The remaining notes are on the crystal's structure and ground state.", "A real form can lie above another if it is made at high pressure or temperature. DFT can also misrank two forms, as r²SCAN puts rutile above anatase, and hcp Co above bcc.", "The gap in r²SCAN is typically 20 to 30% too narrow, by our tests."], "caution": "Some of these results are doubtful; see the notes after them.", "structure": {"cell": {"a": 5.933, "b": 7.663, "c": 5.004}, "sites": [["Mg", "4a", 0, 0, 0], ["Se", "4c", 0.0224, 0.25, 0.4819], ["O", "4c", 0.0691, 0.25, 0.8208], ["O", "8d", 0.1825, 0.0787, 0.3619]], "relaxed_in": "r²SCAN", "starting_structure": "a calculated one from the Materials Project"}, "values": {"net_doping_per_cm3": [1e+18, 1e+19, 1e+20, 1e+21], "seebeck_coefficient_microvolt_per_K": {"300 K": [670, 472, 278, 107], "600 K": [754, 556, 358, 169], "900 K": [797, 599, 401, 207]}, "seebeck_coefficient_with_scattering_by_density_of_states_microvolt_per_K": {"300 K": [613, 415, 225, 79], "600 K": [708, 510, 314, 132], "900 K": [755, 556, 359, 166]}, "seebeck_coefficient_by_axis_microvolt_per_K": {"a": {"300 K": [681, 483, 288, 115], "600 K": [764, 565, 368, 176], "900 K": [804, 605, 407, 212]}, "b": {"300 K": [632, 434, 238, 68], "600 K": [712, 513, 316, 133], "900 K": [769, 571, 374, 188]}, "c": {"300 K": [673, 475, 281, 107], "600 K": [754, 556, 358, 168], "900 K": [796, 598, 400, 205]}}, "conductivity_over_relaxation_time_1e18_per_ohm_m_s": {"300 K": [0.011, 0.11, 1.1, 9.8], "600 K": [0.0096, 0.096, 0.95, 8.9], "900 K": [0.0083, 0.083, 0.82, 7.8]}, "conductivity_over_relaxation_time_by_axis_1e18_per_ohm_m_s": {"a": {"300 K": [0.014, 0.14, 1.4, 14], "600 K": [0.013, 0.13, 1.3, 13], "900 K": [0.012, 0.12, 1.2, 11]}, "b": {"300 K": [0.005, 0.049, 0.47, 2.9], "600 K": [0.003, 0.03, 0.29, 2.3], "900 K": [0.0022, 0.022, 0.22, 1.9]}, "c": {"300 K": [0.014, 0.14, 1.4, 13], "600 K": [0.012, 0.12, 1.2, 12], "900 K": [0.011, 0.11, 1.1, 10]}}, "fermi_level_below_the_valence_band_top_eV": {"300 K": [-0.14, -0.08, -0.01, 0.08], "600 K": [-0.33, -0.21, -0.09, 0.05], "900 K": [-0.55, -0.37, -0.19, 0.01]}, "conductivity_mass_in_electron_masses": {"300 K": [2.5, 2.5, 2.6, 2.9], "600 K": [2.9, 2.9, 3.0, 3.2], "900 K": [3.4, 3.4, 3.4, 3.6]}, "seebeck_mass_in_electron_masses": {"300 K": [3.9, 3.9, 4.0, 3.9], "600 K": [3.8, 3.8, 3.8, 3.6], "900 K": [3.5, 3.5, 3.5, 3.4]}, "highest_power_factor_over_relaxation_time_1e10_W_per_m_K2_s": {"300 K": 12, "600 K": 25, "900 K": 33}, "doping_at_that_power_factor_per_cm3": {"300 K": 5e+20, "600 K": 1e+21, "900 K": 1e+21}, "seebeck_coefficient_at_that_power_factor_microvolt_per_K": {"300 K": 151, "600 K": 169, "900 K": 207}, "gap_of_these_bands_eV": 4.65}, "ground_state": {"method": "r²SCAN", "program": "dft", "energy_above_hull_meV_per_atom": 37, "magnetic_order": "none"}, "notes_on_the_results": {"notes": ["The bands have a gap of 4.65 eV, against a gap of 4.66 eV without spin–orbit coupling.", "Within 0.3 eV of their top, the valence bands have maxima at the zone-boundary point k = (0, 0.5, 0) (one valley, shared by 2 bands). Here k is in the reciprocal axes of the conventional cell. Valleys with a barrier of under 15 meV between them count as one.", "The highest power factor is sought among the dopings of 10¹⁷ to 10²¹ per cm³ that give the coefficient the carriers' own sign, and leave the Fermi level within 0.5 eV of the gap. At 600 and 900 K it is still rising at one of those limits.", "The remaining notes are on the crystal's structure and ground state.", "The crystal lies 37 meV per atom above another structure of this formula, one built by analogy with a form of NiSeO₃, in space group C2/c."], "on_the_method": {"known_error": "In our only tests with gaps over 1 eV in r²SCAN, on three oxides and TiCoSb, whose gaps reach 2.2 eV, it fell short of all 14 measured coefficients, typically by a third."}}, "run_times": {"this_property": ["r²SCAN+SOC single point with band energies, 3 runs (20 atoms, 54 k-points): from 19 s (bands at 26 k-points) to 53 s (bands at 138 k-points) on 16 vCPUs (AMD EPYC), summing to 97 s.", "BoltzTraP2, band interpolation and Boltzmann transport (20 atoms, 16 bands, 166 irreducible k-points): 7 s on 4 vCPUs (AMD EPYC).", "BoltzTraP2, band interpolation and search for valleys (20 atoms, 16 bands, 166 irreducible k-points): 4 s on 4 vCPUs (AMD EPYC).", "Together these used 27 vCPU-minutes."]}}